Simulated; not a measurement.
{"formula": "KMgAlBr6", "space_group": "P-31c", "property": "refractive index and optical absorption", "method": {"name": "r²SCAN+rVV10 by independent particles, moved to HSE06's gap, without excitons, local fields, phonons or spin–orbit coupling", "program": "dft", "known_error": "In our tests on 54 crystals with direct gaps over 1.2 eV, it missed the refractive index measured below the gap by 3% on average, while Abbe numbers were about a quarter too high, and absorption near the edge was often only half the measured."}, "notes": ["The onsets rest on HSE06's gap, which is too narrow in such halides, and leave out excitons, which lower a real edge and so take back part of that error. In our tests on five, that gap lay from 1.5 eV under the measured edge of absorption to 0.3 above it.", "The remaining notes are on the crystal's structure and ground state.", "The gap of a halide in r²SCAN+rVV10 is typically 25 to 35% too narrow, by our tests."], "caution": "Some of these results are doubtful; see the notes after them.", "structure": {"cell": {"a": 6.695, "c": 14.124}, "sites": [["K", "2b", 0, 0, 0], ["Mg", "2c", "1/3", "2/3", 0.25], ["Al", "2d", "2/3", "1/3", 0.25], ["Br", "12i", 0.0166, 0.3753, 0.6463]], "relaxed_in": "r²SCAN+rVV10", "starting_structure": "a calculated one from the Alexandria database"}, "values": {"refractive_index_at_long_wavelengths": 1.78, "electronic_permittivity": 3.16, "refractive_index_at_589_nm": 1.81, "refractive_index_at_589_nm_by_polarisation": {"across c": 1.82, "along c": 1.8}, "birefringence_at_long_wavelengths": 0.019, "birefringence_at_589_nm": 0.022, "abbe_number": 35, "onset_of_direct_absorption_at_1_per_μm_eV": 5.12, "onset_above_band_gap_eV": 0.07, "onset_of_direct_absorption_at_10_per_μm_eV": 5.44, "direct_absorption_at_589_nm_per_μm": 0, "efficiency_of_an_ideal_solar_cell_0.5_μm_thick_by_direct_absorption_percent": 0.0}, "ground_state": {"method": "r²SCAN+rVV10", "program": "dft", "energy_above_hull_meV_per_atom": 68, "magnetic_order": "none"}, "notes_on_the_results": {"notes": ["Every transition is moved up by 0.56 eV, which makes the least direct gap 5.11 eV, as in HSE06. The band gap in HSE06 is 5.05 eV, and without phonons nothing is absorbed between the two.", "The transition across r²SCAN+rVV10's least direct gap, at Γ, is allowed: its Kane energy 2|p|²/m is 4.33 eV, as a mean over polarisations (6.5 across c and 0.00 along c). That is summed over the 4 transitions within about 0.03 eV of the lowest.", "Some polarisation reaches 1 per μm at 5.11 eV, and at 5.26 eV all of them do, a spread of 0.14 eV. By axis, it is first reached at 5.11 eV across c and 5.26 eV along c.", "Up to 12 eV, the mean ε₂, smoothed by 0.1 eV, has peaks of 0.92 at 5.6 eV, 0.94 at 6.0 eV and 6.9 at 8.5 eV.", "Spin–orbit coupling, which is left out, narrows the band gap by 0.08 eV, and may move the onsets by as much."]}, "run_times": {"this_property": ["HSE06 single point with band energies (18 atoms, 12 k-points, bands at 3 k-points): 13 s on 16 vCPUs (AMD EPYC).", "r²SCAN+rVV10 single point with independent-particle optics (18 atoms, 48 k-points, 160 bands, k·p interpolation between the k-points): 30 s on 4 vCPUs (AMD EPYC).", "r²SCAN+rVV10 single point with independent-particle optics (18 atoms, 48 k-points, 1 k-point for the optics, 53 empty bands): 19 s on 4 vCPUs (AMD EPYC).", "Together these used 6.7 vCPU-minutes."]}}